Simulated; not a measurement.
{"formula": "Sr2CaAg", "space_group": "Cmcm", "property": "magnetic moments under pressure", "method": {"name": "r²SCAN, from cells of slightly less and more volume with the shape and atoms relaxed, at 0 K", "program": "dft", "known_error": "In our tests of r²SCAN on three strongly magnetic metals, the net moment's fall with pressure was within 12% of the measured one in two of them, but three times too small in YFe₂, and in 29 crystals whose d ln m/d ln V was 1 or more, another meta-GGA found no magnetic order in half, and typically differed by a factor of two in the rest."}, "caution": "Some of these results are doubtful; see the notes after them.", "structure": {"cell": {"a": 4.275, "b": 14.054, "c": 10.642}, "sites": [["Sr", "8f", 0, 0.1391, 0.0661], ["Ca", "4c", 0, 0.4185, 0.25], ["Ag", "4c", 0, 0.7585, 0.25]], "relaxed_in": "r²SCAN", "starting_structure": "a calculated one from the Alexandria database"}, "values": {"log_moment_slope_with_log_volume": -2.16, "hydrostatic_bulk_modulus_GPa": 18.4}, "ground_state": {"method": "r²SCAN", "program": "dft", "energy_above_hull_meV_per_atom": 21, "magnetic_order": "ferromagnetic", "kind_of_order_is_decided_in_this_method": false}, "notes_on_the_results": {"notes": ["With 2% less and more volume (steps of 0.02 in ln V), and the shape and atoms relaxed, in the same magnetic order, the pressure changes by +0.38 and −0.35 GPa, which is a bulk modulus of 18.4 GPa. Each 1% of volume changes a by 0.24%, b by 0.36% and c by 0.40%.", "The integral of the spin density's size, which is 0.19 μB per atom, changes by +3.74% when squeezed and by −4.91% when stretched, so d ln m/d ln V is −2.16. The net moment changes by +0.026 and −0.035 μB per formula unit.", "Its elastic constants didn't settle whether the structure is mechanically stable, and these results are for it with its symmetry kept.", "The remaining notes are on the crystal's structure and ground state.", "Another structure of this formula, one from Alexandria in space group Pnma, lies 8 meV per atom below the crystal.", "The magnetic order is undecided, since the lowest states are too close to rank with confidence. DFT often gives a metal weak moments that the real one lacks, so this one's may not be real."]}, "run_times": {"this_property": ["r²SCAN relaxation in a fixed cell, 8 runs (8 atoms, 288 k-points, spin-polarised): from 33 s (1 step) to 1.8 min (4 steps) on 16 vCPUs, summing to 8.0 min."]}}